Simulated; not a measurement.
{"material": "amorphous Si₅₉Al₃₂Ti₉ oxide", "family": "silicate glasses and oxynitrides", "design": {"base": "Si", "second": "Al", "second_percent": 32, "third": "Ti", "third_percent": 9, "fourth": null, "fourth_percent": 0, "nitrogen": 0}, "nominal_atomic_percent": {"Al": 11.27, "O": 64.79, "Si": 20.77, "Ti": 3.17}, "method": "The learned potential PET-MAD-S 1.6 cooled 6 melts of about 101 atoms (starting temperature 4000 to 4500 K) at 88 to 98 K/ps, with its pressure corrected to DFT's, to 45% of their starting temperature, and then to 300 K in a few ps. r²SCAN+rVV10 then relaxed each glass's atoms and volume at 0 K. Springs kept the hot anions from pairing. So fast a quench leaves more disorder than a real glass has, and the composition may really crystallise or unmix. VASP then calculated the cells in r²SCAN+rVV10 at one k-point, without spin. A cell counts as relaxed if no force is over 0.15 eV/Å. A learned potential proposes how the ions follow a strain or a field, and directions in which it slides are pinned. That can leave one cell's modulus a fifth too high. The moduli are Voigt's averages, an upper bound. Neighbours are counted within 1.32 times the cation's usual distance to its three nearest anions, and their means are over the cations. The mean bond length averages each kind of bond's median. The formation energy is from the elements' crystals and molecules, whose runs had their own cutoff and k-meshes, with no correction. The electrons' responses are plain r²SCAN's. The spectrum is of independent electrons on a finer mesh, with the empty bands raised by HSE06's shift. Tauc's line is fitted where α is 30,000 to 100,000 per cm, and no gap is given where it ends well below the cells' lowest transitions. The index is at 633 nm, from ε∞ in a finite field, with that spectrum's dispersion.", "check_against_measurements": {"summary": "Against measurements on dense films and bulk glasses of oxides and oxynitrides, this method's mean error, and its root-mean-square error in a change, were: density 1% low and 5% (45 cases); Young's modulus 18% low and 21% (29 cases); index 1% high and 3% (34 cases); dielectric constant κ 3% low and 37% (76 cases); Tauc gap 13% low and 23% (31 cases, and 1 with no value). Over amorphous materials of all sorts, they were 1% high and 2% for 50 bond lengths, and 1% high and 13% for 53 coordination numbers. No formation energy or thermal conductivity was compared.", "properties": {"density": {"bar": "met", "least_change_taken_as_resolved": "12%"}, "Young's modulus": {"bar": "missed, with an error in a change of 21% (23% among films), against a bar of 11% and 64% for predicting no change", "least_change_taken_as_resolved": "26%"}, "refractive index": {"bar": "missed, with an error in a change of 4.1% among films, against a bar of 3.5% and 19% for predicting no change", "least_change_taken_as_resolved": "7%"}, "dielectric constant κ": {"bar": "missed, with an error in a change of 37% (45% among films), against a bar of 15% and 90% for predicting no change", "least_change_taken_as_resolved": "45%"}, "Tauc gap": {"bar": "missed, with an error in a change of 23%, against a bar of 9% and 39% for predicting no change", "least_change_taken_as_resolved": "26%"}, "mean bond length": {"bar": "missed, with an error in a change of 2.7% among films, against a bar of 2% and 22% for predicting no change", "least_change_taken_as_resolved": "4%"}, "mean coordination number": {"bar": "missed, with an error in a change of 13% (15% among films), against a bar of 10% and 69% for predicting no change", "least_change_taken_as_resolved": "17%"}}}, "density_g_per_cm3": {"mean": 2.539, "standard_error": 0.053, "cells": 6}, "youngs_modulus_gpa": {"mean": 79.57, "standard_error": 4.131, "cells": 6}, "refractive_index": {"mean": 1.592, "standard_error": 0.017, "cells": 4}, "static_dielectric_constant": {"mean": 5.736, "standard_error": 0.341, "cells": 4}, "tauc_gap_ev": {"mean": 4.717, "standard_error": 0.229, "cells": 4}, "mean_coordination": {"mean": 4.136, "standard_error": 0.049, "cells": 6}, "mean_bond_length_angstrom": {"mean": 1.697, "standard_error": 0.007, "cells": 6}, "formation_energy_ev_per_atom": {"mean": -3.021, "standard_error": 0.005, "cells": 6}, "reuss_lower_bound_on_youngs_modulus_gpa": 70.993, "neighbours": {"Al": {"O": {"number": 4.235, "median_distance_angstrom": 1.789}}, "O": {"Al": {"number": 0.735, "median_distance_angstrom": 1.789}, "Si": {"number": 1.286, "median_distance_angstrom": 1.62}, "Ti": {"number": 0.227, "median_distance_angstrom": 1.837}}, "Si": {"O": {"number": 4.0, "median_distance_angstrom": 1.62}}, "Ti": {"O": {"number": 4.684, "median_distance_angstrom": 1.837}}}, "spectrum": {"note": "Near and below the gap it includes the defect states that so fast a quench leaves.", "photon_energy_ev": [3.7, 4.2, 4.7, 5.2, 5.7, 6.2, 6.7, 7.2, 7.7], "epsilon_2": [0.0, 0.001, 0.005, 0.049, 0.231, 0.484, 0.675, 0.664, 0.797]}, "notes_on_the_results": {"remarks": ["HSE06's highest filled and lowest empty levels at Γ, which may be a defect's, lie 4.36, 5.00, 4.96, 4.58 eV apart in the cells. It puts the six levels on each side of the gap 1.36 eV further apart, on average, than r²SCAN does.", "Tauc's line is fitted to the cells' mean r²SCAN spectrum of independent electrons, raised by that much, where α is 30,000 to 100,000 cm⁻¹. α first reaches 10,000 cm⁻¹ at 5.30 eV and 100,000 cm⁻¹ at 6.35 eV.", "The cells' own indices are 1.599, 1.545, 1.626, 1.595, and those cells' mean density is 2.594 g/cm³."]}, "run_times": ["melt and quench on the learned potential PET-MAD-S 1.6, 3 runs (102 atoms): 4,307 to 4,363 s each on 4 vCPUs (AMD EPYC).", "r²SCAN+rVV10 relaxation in VASP, 6 runs (97 to 102 atoms): 253 to 1,231 s each on 16 vCPUs (AMD EPYC, Intel Xeon).", "r²SCAN response to a field in VASP, 4 runs (100 to 102 atoms): 703 to 1,013 s each on 16 vCPUs (Intel Xeon).", "r²SCAN response to a field in VASP (again, by damped steps, as the Born charges had missed their sum rule), 3 runs (102 atoms): 1,058 to 3,165 s each on 16 vCPUs (AMD EPYC, Intel Xeon).", "r²SCAN+rVV10 force constants in VASP, 4 runs (100 to 102 atoms): 475 to 789 s each on 16 vCPUs (Intel Xeon).", "r²SCAN+rVV10 elastic constants in VASP, 6 runs (97 to 102 atoms): 784 to 1,452 s each on 16 vCPUs (AMD EPYC, Intel Xeon).", "HSE06 levels in VASP, 4 runs (100 to 102 atoms): 109 to 209 s each on 16 vCPUs (AMD EPYC, Intel Xeon).", "r²SCAN optical spectrum in VASP, 4 runs (100 to 102 atoms): 486 to 738 s each on 16 vCPUs (AMD EPYC, Intel Xeon).", "melt and quench on the learned potential PET-MAD-S 1.6 (with VASP's single points, to correct its pressure), 3 runs (97 to 102 atoms): 5,344 to 5,650 s each on 4 vCPUs (AMD EPYC)."]}